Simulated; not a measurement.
{"formula": "Ni14PtAl", "space_group": "Amm2", "property": "relaxed structure and formation energy", "method": {"name": "r²SCAN", "program": "dft", "known_error": "On magnetic metals in our tests, it missed measured formation enthalpies by 0.08 eV per atom and volumes by 2% on average. Its competing phases and elements may have used any of our builds. Put on one zero, their energies agreed within 0.13 meV per atom in nine of ten, but about one magnetic run in fifty ended in another state."}, "notes": ["A learned potential took the relaxation's first steps, and DFT finished it. No distortion of lower symmetry was looked for, except any that an order of spins or orbitals brings, so the crystal may be unstable against one.", "The values with spin–orbit coupling rest on a further run, with no atom moved and the spins started along c. All the others leave it out.", "The hull is built from a list of measured and predicted phases of these elements, in the same method. Most of those were relaxed by a learned potential and then loosely by DFT, which in a few left the potential's cell as it was.", "In our tests the cohesive energies of 22 transition metals missed by 0.4 eV per atom on average, and a compound carries its elements' errors in proportion.", "The states at the Fermi level are averaged over about 0.1 eV.", "A label such as Ni1 counts that element's sites, in the structure's order.", "The formation energy is relative to ferromagnetic fcc Ni, fcc Pt and fcc Al.", "Our list of phases has no other structure of this formula, so none was compared.", "r²SCAN can give a metal moments that are too large, or that the real one lacks, and can choose the wrong order."], "values": {"formation_energy_eV_per_atom": -0.098, "energy_above_hull_meV_per_atom": 50, "cohesive_energy_eV_per_atom": 4.75, "band_gap_eV": 0.0, "states_at_fermi_level_per_eV_per_atom": 1.07, "unenhanced_sommerfeld_coefficient_mJ_per_K2_per_mol_of_atoms": 2.52, "density_g_per_cm3": 9.81, "volume_Å3_per_atom": 11.04, "magnetic_order": "ferromagnetic", "kind_of_order_is_decided_in_this_method": true, "net_moment_μB_per_formula_unit": 9.63, "formation_energy_with_spin_orbit_eV_per_atom": -0.098, "band_gap_with_spin_orbit_eV": 0.0, "states_at_fermi_level_with_spin_orbit_per_eV_per_atom": 1.06, "dimensions_of_bonding": 3, "is_polar": true, "nearest_neighbours_Å": {"Ni–Ni": 2.44, "Pt–Al": 2.49}, "neighbours": {"Ni1, Ni2 and Ni5": "12 Ni at 2.44 to 2.51 Å [anticuboctahedron]", "Ni3": "11 Ni at 2.44 to 2.54 Å and 1 Pt at 2.55 Å [cuboctahedron]", "Ni4": "11 Ni at 2.48 to 2.52 Å and 1 Al at 2.52 Å [cuboctahedron]", "Ni6": "8 Ni at 2.49 to 2.54 Å, 2 Pt at 2.49 and 2.51 Å and 2 Al at 2.50 and 2.51 Å [anticuboctahedron]", "Ni7": "10 Ni at 2.44 to 2.54 Å, 1 Al at 2.54 Å and 1 Pt at 2.56 Å [cuboctahedron]", "Pt": "2 Al at 2.49 Å and 10 Ni at 2.49 to 2.56 Å [anticuboctahedron]", "Al": "2 Pt at 2.49 Å and 10 Ni at 2.50 to 2.54 Å [anticuboctahedron]"}, "lowest_mixture_of_other_formulas": [{"formula": "Ni", "share_of_atoms": 0.75}, {"formula": "Ni2PtAl", "space_group": "P4/mmm", "share_of_atoms": 0.25, "formation_energy_eV_per_atom": -0.592, "structure_is_by_analogy": true}], "energy_above_that_mixture_meV_per_atom": 50}, "structure": {"cell": {"a": 8.168, "b": 4.984, "c": 8.681}, "sites": [["Ni", "2a", 0, 0, -0.0002], ["Ni", "2a", 0, 0, 0.5], ["Ni", "4c", 0.2439, 0, 0.6631], ["Ni", "4c", 0.2469, 0, 0.1657], ["Ni", "4d", 0, 0.2504, 0.249], ["Ni", "4e", 0.5, 0.25, 0.5822], ["Ni", "8f", 0.2428, 0.2466, 0.4169], ["Pt", "2b", 0.5, 0, 0.831], ["Al", "2b", 0.5, 0, 0.3326]], "relaxed_in": "r²SCAN", "before_relaxation": {"source": "a calculated one from the Alexandria database", "space_group": "Amm2", "cell": {"a": 8.246, "b": 5.034, "c": 8.768}, "sites": [["Ni", "2a", 0, 0, 0], ["Ni", "2a", 0, 0, 0.4994], ["Ni", "4c", 0.244, 0, 0.6636], ["Ni", "4c", 0.2476, 0, 0.1655], ["Ni", "4d", 0, 0.2492, 0.2494], ["Ni", "4e", 0.5, 0.2492, 0.5818], ["Ni", "8f", 0.2432, 0.2476, 0.4172], ["Pt", "2b", 0.5, 0, 0.8311], ["Al", "2b", 0.5, 0, 0.3318]]}}, "notes_on_the_results": {"notes": ["The relaxed crystal is itself among the listed phases, one from Alexandria."]}, "run_times": {"relaxation_and_ground_state": ["The learned potential PET-OMat, first guess at the structure, which DFT may not use (16 atoms): 8 s on 4 vCPUs (AMD EPYC).", "r²SCAN single point, 2 runs (16 atoms): 51 s (256 k-points, light settings) and 62 s (48 k-points, spin-polarised) on 4 vCPUs (Intel Xeon).", "r²SCAN single point, 14 runs: from 24 s (16 atoms, 256 k-points, spin-polarised, light settings) to 7.9 min (32 atoms, 648 k-points, spin-polarised) on 16 vCPUs (Intel Xeon), summing to 19 min.", "r²SCAN relaxation, 4 runs: from 32 s (16 atoms, 240 k-points, 5 steps) to 10 min (32 atoms, 648 k-points, spin-polarised, 4 steps) on 16 vCPUs (Intel Xeon), summing to 15 min.", "r²SCAN single point, 2 runs (16 atoms, 256 k-points, spin-polarised, light settings): 7.6 to 7.8 min each on 16 vCPUs (Intel Xeon).", "r²SCAN single point with band energies (16 atoms, 1,296 k-points, bands at 223 k-points, spin-polarised): 4.9 min on 16 vCPUs (Intel Xeon).", "r²SCAN single point with density of states (16 atoms, 108 k-points, 864-point k-mesh for the density of states, spin-polarised): 55 s on 16 vCPUs (Intel Xeon).", "r²SCAN+SOC single point with density of states (16 atoms, 108 k-points, 864-point k-mesh for the density of states): 2.7 min on 16 vCPUs (Intel Xeon).", "Together these used 16 vCPU-hours."]}}